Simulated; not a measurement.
{"formula": "Cr(Se2O5)(HSeO3)", "space_group": "P2_1/c", "property": "relaxed structure and formation energy", "method": {"name": "r²SCAN+U (U = 1 eV on Cr)", "program": "dft", "known_error": "On oxides and halides with a U in our tests, it missed measured formation enthalpies by 0.03 eV per atom and volumes by 1% on average. Its competing phases and elements may have used any of our builds. Put on one zero, their energies agreed within 0.13 meV per atom in nine of ten, but about one magnetic run in fifty ended in another state."}, "notes": ["A learned potential took the relaxation's first steps, and DFT finished it. No distortion of lower symmetry was looked for, except any that an order of spins or orbitals brings, so the crystal may be unstable against one.", "The hull is built from a list of measured and predicted phases of these elements, in the same method. Most of those were relaxed by a learned potential and then loosely by DFT, which in a few left the potential's cell as it was.", "The energies of the metals with a U, and of O₂, F₂ and Cl₂, each have a shift that is fitted to measured formation enthalpies.", "A label such as Se1 counts that element's sites, in the structure's order.", "The formation energy is relative to Cr's fitted energy, H₂ molecules, trigonal Se and O₂'s fitted energy.", "Our list of phases has no other structure of this formula, so none was compared.", "In our tests on oxides, the gap in r²SCAN with a U missed measured ones by 0.5 eV on average, and was about as often too wide as too narrow.", "r²SCAN+U can choose the wrong magnetic order, or give one to a crystal that really has none."], "caution": "Some of these results are doubtful; see the notes after them.", "values": {"formation_energy_eV_per_atom": -1.2, "energy_above_hull_meV_per_atom": 0, "band_gap_eV": 3.26, "gap_is_direct": false, "least_direct_gap_eV": 3.29, "density_g_per_cm3": 3.91, "volume_Å3_per_atom": 13.66, "magnetic_order": "antiferromagnetic", "kind_of_order_is_decided_in_this_method": false, "net_moment_μB_per_formula_unit": 0.0, "dimensions_of_bonding": 3, "is_polar": false, "nearest_neighbours_Å": {"H–O": 1.0, "Se–O": 1.67, "Cr–O": 1.97}, "neighbours": {"Cr": "6 O (2 at 1.97, 1 at 1.98 and 3 at 2.00 Å) [CrO₆ octahedron, angles 86 to 94°]", "H": "1 O at 1.00 Å, facing 1 O at 1.65 Å (O–H···O 174°)", "Se1, Se2 and Se3": "3 O at 1.67 to 1.82 Å [SeO₃ trigonal pyramid]", "O1, O2, O3, O4 and O6": "1 Se at 1.67 to 1.70 Å and 1 Cr at 1.97 to 2.00 Å (Se–O–Cr 118 to 135°)", "O5": "2 Se at 1.81 and 1.82 Å (124° apart)", "O7": "1 H at 1.00 Å and 1 Se at 1.77 Å", "O8": "1 H at 1.65 Å (bonded to another atom), 1 Se at 1.69 Å and 1 Cr at 2.00 Å (Se–O–Cr 122°)"}, "lowest_mixture_of_other_formulas": [{"formula": "Cr2(Se2O5)(SeO3)2", "space_group": "P2_1", "share_of_atoms": 0.523, "formation_energy_eV_per_atom": -1.319, "structure_is_by_analogy": true}, {"formula": "Cr(HSeO3)(SeO3)·2H2O", "space_group": "Pc", "share_of_atoms": 0.246, "formation_energy_eV_per_atom": -1.231, "structure_is_by_analogy": true}, {"formula": "SeO2", "space_group": "P4_2/mbc", "share_of_atoms": 0.231, "formation_energy_eV_per_atom": -0.803, "structure_is_from": "the Materials Project"}], "energy_above_that_mixture_meV_per_atom": -22}, "structure": {"cell": {"a": 7.41, "b": 12.703, "c": 10.429, "beta": 133.66}, "sites": [["Cr", "4e", 0.127, 0.1785, 0.4477], ["H", "4e", 0.4214, 0.1176, 0.0772], ["Se", "4e", 0.0056, 0.6334, 0.4214], ["Se", "4e", 0.2955, 0.0088, 0.7301], ["Se", "4e", 0.3466, 0.6991, 0.9408], ["O", "4e", 0.0896, 0.7055, 0.7237], ["O", "4e", 0.1067, 0.0963, 0.2768], ["O", "4e", 0.154, 0.6034, 0.1094], ["O", "4e", 0.1585, 0.2431, 0.1283], ["O", "4e", 0.3069, 0.6869, 0.5231], ["O", "4e", 0.3602, 0.0689, 0.6223], ["O", "4e", 0.4015, 0.0437, 0.0984], ["O", "4e", 0.4261, 0.2421, 0.0344]], "relaxed_in": "r²SCAN+U (U = 1 eV on Cr)", "before_relaxation": {"source": "a calculated one from the Materials Project", "space_group": "P2_1/c", "cell": {"a": 7.553, "b": 13.002, "c": 10.696, "beta": 133.07}, "sites": [["Cr", "4e", 0.1259, 0.1783, 0.4441], ["H", "4e", 0.4301, 0.1108, 0.0809], ["Se", "4e", 0.0034, 0.6373, 0.4212], ["Se", "4e", 0.2871, 0.0105, 0.7222], ["Se", "4e", 0.3456, 0.701, 0.9363], ["O", "4e", 0.0919, 0.7067, 0.7236], ["O", "4e", 0.1116, 0.0997, 0.2747], ["O", "4e", 0.1527, 0.6028, 0.1097], ["O", "4e", 0.1553, 0.2466, 0.1238], ["O", "4e", 0.3032, 0.6882, 0.52], ["O", "4e", 0.3539, 0.0681, 0.615], ["O", "4e", 0.4119, 0.0384, 0.1046], ["O", "4e", 0.4255, 0.2393, 0.0345]]}}, "notes_on_the_results": {"notes": ["The lowest orders that were compared lie within 1 meV per magnetic atom of each other, so in this method the crystal would order only below about 10 K, if at all, unless other pairs of spins couple more strongly.", "Through its 6 O, Cr shares corners with 6 Se. Through their 3 O, Se1 and Se3 each share corners with 2 Cr and 1 Se (Se–O–Se 124°). Through its 3 O, Se2 shares corners with 2 Cr.", "The relaxed crystal is itself among the listed phases, one from the Materials Project, and the Materials Project or the COD lists a sample in its space group.", "The magnetic order is undecided, since the lowest states are too close to rank with confidence.", "The gap depends on the order: in r²SCAN+U and on the same k-points, another state, with a net moment of 3.0 μB per formula unit, has a gap that is 0.15 eV narrower.", "Occupations of the d shells' natural orbitals, out of 1 for each spin, with U = 1 eV on Cr: Cr, majority 0.98, 0.97 × 2, 0.30, 0.29 and minority 0.23 × 2, 0.09, 0.08 × 2.", "The band gap is indirect, from the zone-boundary point k = (0.5, 0, 0) to Γ. The least direct gap lies at the zone-boundary point k = (0, 0.5, 0). Here k is in the reciprocal axes of the conventional cell."]}, "run_times": {"relaxation_and_ground_state": ["The learned potential PET-OMat, first guess at the structure, which DFT may not use (52 atoms): 13 s on 4 vCPUs (Intel Xeon).", "r²SCAN+U single point, 19 runs (spin-polarised): from 8 s (52 atoms, 8 k-points, light settings) to 96 s (52 atoms, 60 k-points) on 16 vCPUs, summing to 7.6 min.", "r²SCAN+U single point (52 atoms, 8 k-points, light settings): 44 s on 4 vCPUs (Intel Xeon).", "r²SCAN+U relaxation (52 atoms, 18 k-points, spin-polarised, 9 steps): 69 s on 16 vCPUs (AMD EPYC).", "r²SCAN+U single point with band energies, 2 runs (52 atoms, 60 k-points, spin-polarised): 80 s (bands at 15 k-points) and 2.2 min (bands at 47 k-points) on 16 vCPUs (AMD EPYC).", "Together these used 3.3 vCPU-hours."]}}